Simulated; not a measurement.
{"material": "LuNiAl", "space_group": "P-62m (189)", "method": "Plane-wave PAW DFT in our DFT code, on a perfect, fully ordered crystal, which may really be disordered, or stable only at another pressure or temperature. The main method, r²SCAN, relaxed it at 0 K within its space group, and searched its primitive cell for a lower electronic or magnetic state. Its Fermi surface is in r²SCAN, PBEsol, LAK (the meta-GGA of Lebeda, Aschebrock and Kümmel), HSE06 and r²SCAN with spin–orbit coupling, all from that structure and any moments, with no further search. Spin–orbit coupling is left out unless it's named. The interpolated bands were cut into sheets at a row of energies, for a thermal mean at 295 K, and Chambers's formula was summed over the electrons' semiclassical orbits on them, without magnetic breakdown. Except in any section on phonons, the scattering isn't calculated. Every state is assumed to have either the same mean free path λ or the same relaxation time, whose size then cancels from the weak-field Hall coefficient. In r²SCAN, PBEsol, LAK, HSE06 and r²SCAN with spin–orbit coupling the sheets are the program's coarser ones, since the run with the usual ones failed. The Hall tensors for assumed scattering in r²SCAN, PBEsol, LAK, HSE06 and r²SCAN with spin–orbit coupling, at 295 K, and any bands' parts of them, come instead from further runs, in which our own code summed the weak-field limit of Chambers's formula over the sheets' triangles, with no orbits. Those sheets were cut at the usual accuracy.", "definitions": "The Hall tensor R is that of E = (R B) × J, and is negative for electrons. Its mean is a third of its trace. The Hall density is 1/|eR|, from that mean, and counts the carriers only for a single round pocket. ρλ is the resistivity times an equal path, and its mean is that of the mean conductivity. The Hall mobility is the size of the mean R over the mean resistivity, so in an anisotropic metal it mixes directions. It's left out where the anisotropy is extreme, or puts it above the mobility for every choice of axes. The ballistic conductance is per area of the named plane. x lies along a, y in the plane of a and b, and z at right angles to both.", "tests": "Our tests, as shares of a Hall tensor's largest component (or of 0.5e-10 m³/C, if that is more), for assumed scattering: in the main method, finer meshes and sheets moved about 4,000 metals' tensors at 0 K by a median 0.3%, about one in 100 by over 10%, and the worst by 56%. Our own sum over the triangles stands in for the orbits where the usual sheets failed, where ρλ differs over tenfold between directions, or where the tensors at 0 and 295 K lie very far apart. In PBEsol, VASP with BoltzTraP2 repeated 131 cells of up to 8 atoms within a median 2.5% for equal paths and 5% for equal times, though a tenth were over about 20% off, and the worst 73%. The finer settings moved the mean transverse magnetoresistance at 100 T nm by a median 0.3% of itself and up to 20%, where it's over 0.001%. HSE06's k-mesh is twice as coarse as the others', and neither it nor the phonons' meshes were tested.", "lab_check": "Our Hall coefficients missed their lab check, which was fixed beforehand for equal paths. In 15 nonmagnetic compounds at room temperature, two of them silicides and none an aluminide, the main method's differed from the measured ones by a median 59%, with one sign wrong, and 5 of 14 elements' signs were wrong too. For equal times the compounds' differed by 57%, with no sign wrong. With the phonons' own scattering they differed by 39%, with no sign wrong, in the 14 that gave a value. Most of the measurements are of films or were read off figures, and three doubtful ones were left out. Other studies of three of our worst misses, which we looked for only afterwards, differ from those used by up to tenfold and lie nearer to ours, so these figures may overstate our errors up to twofold.", "series": ["Crystals in P-62m with 3 Al, 1+2 Ni and 3 X in the primitive cell: Hall coefficients", "Crystals in P-62m with 3 Al, 3 Lu and 1+2 X in the primitive cell: Hall coefficients"], "doubts": ["Some of these results are doubtful; see the notes after them."], "with_the_phonons'_scattering": "Its phonons weren't calculated, so its stability is unchecked too.", "Hall_coefficient_at_295_K_for_assumed_scattering_1e-10_m3_C": {"r²SCAN": {"equal_mean_free_paths": {"field along a": 0.947, "field along c": -0.116, "mean": 0.593}, "equal_relaxation_times": {"field along a": 2.28, "field along c": 0.39, "mean": 1.65}}, "PBEsol": {"equal_mean_free_paths": {"field along a": 1.48, "field along c": 0.71, "mean": 1.22}, "equal_relaxation_times": {"field along a": 2.65, "field along c": 1.12, "mean": 2.14}}, "LAK": {"equal_mean_free_paths": {"field along a": 0.691, "field along c": -0.429, "mean": 0.318}, "equal_relaxation_times": {"field along a": 2.0, "field along c": 0.057, "mean": 1.35}}, "HSE06": {"equal_mean_free_paths": {"field along a": 1.05, "field along c": 1.07, "mean": 1.06}, "equal_relaxation_times": {"field along a": 2.06, "field along c": 1.08, "mean": 1.74}}, "r²SCAN with spin–orbit coupling": {"equal_mean_free_paths": {"field along a": 1.37, "field along c": -0.314, "mean": 0.811}, "equal_relaxation_times": {"field along a": 2.58, "field along c": 0.621, "mean": 1.93}}}, "its_mean_for_equal_paths": {"sign": "All 5 methods with a value have it positive, though they share that assumption.", "range_across_methods_1e-10_m3_C": 0.902, "as_percent_of_their_mean_size": 110.0}, "from_that_mean": {"r²SCAN": {"sign": "as of holes", "Hall_density_1e22_per_cm3": 10.5, "Hall_density_per_atom": 1.79, "Hall_mobility_for_each_nm_of_path_cm2_V_s": 0.5}, "PBEsol": {"sign": "as of holes", "Hall_density_1e22_per_cm3": 5.1, "Hall_density_per_atom": 0.867, "Hall_mobility_for_each_nm_of_path_cm2_V_s": 1.01}, "LAK": {"sign": "as of holes", "Hall_density_1e22_per_cm3": 19.6, "Hall_density_per_atom": 3.34, "Hall_mobility_for_each_nm_of_path_cm2_V_s": 0.275}, "HSE06": {"sign": "as of holes", "Hall_density_1e22_per_cm3": 5.89, "Hall_density_per_atom": 1.0, "Hall_mobility_for_each_nm_of_path_cm2_V_s": 0.887}, "r²SCAN with spin–orbit coupling": {"sign": "as of holes", "Hall_density_1e22_per_cm3": 7.69, "Hall_density_per_atom": 1.31, "Hall_mobility_for_each_nm_of_path_cm2_V_s": 0.666}}, "by_band_in_r²SCAN_for_equal_paths": {"about": "The bands near the Fermi level, upwards in energy, but for those with next to no part. Two that a screw axis sticks together on a face of the zone count as one.", "bands": [{"percent_of_the_conductivity": 6.8, "part_of_the_mean_Hall_coefficient_1e-10_m3_C": 0.851}, {"percent_of_the_conductivity": 23.9, "part_of_the_mean_Hall_coefficient_1e-10_m3_C": 0.755}, {"percent_of_the_conductivity": 26.8, "part_of_the_mean_Hall_coefficient_1e-10_m3_C": -0.086}, {"percent_of_the_conductivity": 21.6, "part_of_the_mean_Hall_coefficient_1e-10_m3_C": -0.241}, {"percent_of_the_conductivity": 16.9, "part_of_the_mean_Hall_coefficient_1e-10_m3_C": 0.138}, {"percent_of_the_conductivity": 3.9, "part_of_the_mean_Hall_coefficient_1e-10_m3_C": -0.824}]}, "magnetoresistance": {"about": "The rise of the resistivity in a field, in % and to no finer than 0.001, for equal paths. It depends only on the field times the path. A mean is over fields and currents along x, y and z. These values have no lab check.", "transverse_mean": {"r²SCAN": {"100 T nm": 2.6, "1000 T nm": 56.0}, "PBEsol": {"100 T nm": 2.5, "1000 T nm": 55.0}, "LAK": {"100 T nm": 2.5, "1000 T nm": 56.0}, "HSE06": {"100 T nm": 2.3, "1000 T nm": 52.0}, "r²SCAN with spin–orbit coupling": {"100 T nm": 2.4, "1000 T nm": 54.0}}, "longitudinal_mean": {"r²SCAN": {"100 T nm": 1.4, "1000 T nm": 26.0}, "PBEsol": {"100 T nm": 1.4, "1000 T nm": 25.0}, "LAK": {"100 T nm": 1.3, "1000 T nm": 26.0}, "HSE06": {"100 T nm": 1.2, "1000 T nm": 23.0}, "r²SCAN with spin–orbit coupling": {"100 T nm": 1.2, "1000 T nm": 25.0}}, "in_r²SCAN_at_100_T_nm": {"field along x": {"current along x": 1.9, "current along y": 5.0, "current along z": 1.5}, "field along y": {"current along x": 5.0, "current along y": 2.0, "current along z": 1.5}, "field along z": {"current along x": 1.2, "current along y": 1.2, "current along z": 0.12}}}, "Fermi_surface": {"r²SCAN": {"rho_lambda_1e-16_ohm_m2": {"along a": 17.4, "along c": 7.23, "mean": 11.8}, "mean_speed_1e5_m_s": 4.7, "ballistic_conductance_1e15_S_m2": {"(0001)": 0.797, "(10-10)": 0.443, "(11-20)": 0.452, "(10-11)": 0.777}}, "PBEsol": {"rho_lambda_1e-16_ohm_m2": {"along a": 18.1, "along c": 7.32, "mean": 12.2}, "mean_speed_1e5_m_s": 4.3, "ballistic_conductance_1e15_S_m2": {"(0001)": 0.791, "(10-10)": 0.431, "(11-20)": 0.438, "(10-11)": 0.762}}, "LAK": {"rho_lambda_1e-16_ohm_m2": {"along a": 16.8, "along c": 7.14, "mean": 11.6}, "mean_speed_1e5_m_s": 4.81, "ballistic_conductance_1e15_S_m2": {"(0001)": 0.808, "(10-10)": 0.457, "(11-20)": 0.467, "(10-11)": 0.792}}, "HSE06": {"rho_lambda_1e-16_ohm_m2": {"along a": 17.5, "along c": 7.31, "mean": 12.0}, "mean_speed_1e5_m_s": 6.04, "ballistic_conductance_1e15_S_m2": {"(0001)": 0.78, "(10-10)": 0.439, "(11-20)": 0.445, "(10-11)": 0.769}}, "r²SCAN with spin–orbit coupling": {"rho_lambda_1e-16_ohm_m2": {"along a": 18.2, "along c": 7.33, "mean": 12.2}, "mean_speed_1e5_m_s": 4.63, "ballistic_conductance_1e15_S_m2": {"(0001)": 0.785, "(10-10)": 0.428, "(11-20)": 0.436, "(10-11)": 0.761}}}, "at_0_K": {"Hall_coefficient_1e-10_m3_C": {"r²SCAN": {"equal_mean_free_paths": {"field along a": 0.739, "field along c": 0.527, "mean": 0.668}, "equal_relaxation_times": {"field along a": 2.27, "field along c": 0.424, "mean": 1.65}}}, "largest_change_of_a_component_with_finer_meshes_and_sheets_in_r²SCAN": {"equal_mean_free_paths": {"1e-10_m3_C": 0.018, "percent_of_the_largest_component": 2.4}, "equal_relaxation_times": {"1e-10_m3_C": 0.061, "percent_of_the_largest_component": 2.7}}}, "copper_calculated_likewise": {"Hall_coefficient_at_295_K_1e-10_m3_C": {"with_the_phonons'_scattering": {"r²SCAN": -0.399, "PBEsol": -0.389, "RPBE": -0.477}, "equal_mean_free_paths": {"r²SCAN": -0.357, "PBEsol": -0.358, "LAK": -0.35, "HSE06": -0.375}, "equal_relaxation_times": {"r²SCAN": -0.452, "PBEsol": -0.453, "LAK": -0.444, "HSE06": -0.472}}, "transverse_magnetoresistance_at_100_T_nm_percent": {"r²SCAN": 0.027, "PBEsol": 0.027, "LAK": 0.027, "HSE06": 0.028}}, "structure_in_r²SCAN": {"conventional_cell": {"lengths_A": [6.8489, 6.8489, 3.7641], "angles_deg": [90.0, 90.0, 120.0]}, "primitive_vectors_A": [[6.8489, 0.0, 0.0], [-3.4244, 5.9313, 0.0], [0.0, 0.0, 3.7641]], "fractional_sites": [["Lu", 0.4156, 0.0, 0.0], ["Lu", 0.0, 0.4156, 0.0], ["Lu", 0.5844, 0.5844, 0.0], ["Ni", 0.0, 0.0, 0.0], ["Ni", 0.3333, 0.6667, 0.5], ["Ni", 0.6667, 0.3333, 0.5], ["Al", 0.761, 0.0, 0.5], ["Al", 0.0, 0.761, 0.5], ["Al", 0.239, 0.239, 0.5]]}, "notes_on_the_results": {"doubts": ["In HSE06 the program warned of a possible lower state, with a gap or unpaired spins, though true metals can get that warning too. None was searched for.", "For a field along at least one axis, the Hall coefficient's sign depends on the scattering.", "In r²SCAN its bands' parts of the mean Hall coefficient for equal paths nearly cancel, so unequal scattering could change even its sign.", "In r²SCAN its ρλ differs 2.4-fold between directions, so a polycrystal's Hall coefficient can lie far from this mean."]}, "run_times": ["r²SCAN relaxation of the crystal, with a search for lower electronic states, in our DFT code (9 atoms): 93 s on 32 vCPUs (AMD EPYC).", "r²SCAN Fermi sheets at 295 K, with their orbits in a magnetic field, in our DFT code, in which at least one calculation stopped for want of memory: 295 s on 16 vCPUs (Intel Xeon).", "r²SCAN Fermi sheets at 295 K, with their orbits in a magnetic field, in our DFT code (9 atoms): 46 s on 16 vCPUs (AMD EPYC).", "r²SCAN Fermi sheets at 0 K, with their orbits in a magnetic field, in our DFT code, 2 runs (9 atoms): 48 to 124 s each on 16 vCPUs (AMD EPYC 9755, Intel Xeon).", "PBEsol Fermi sheets at 295 K, with their orbits in a magnetic field, in our DFT code, in which at least one calculation stopped for want of memory: 251 s on 16 vCPUs (Intel Xeon).", "PBEsol Fermi sheets at 295 K, with their orbits in a magnetic field, in our DFT code (9 atoms): 40 s on 16 vCPUs (Intel Xeon).", "LAK Fermi sheets at 295 K, with their orbits in a magnetic field, in our DFT code, in which at least one calculation stopped for want of memory: 94 s on 16 vCPUs (AMD EPYC).", "LAK Fermi sheets at 295 K, with their orbits in a magnetic field, in our DFT code (9 atoms): 39 s on 16 vCPUs (AMD EPYC).", "HSE06 Fermi sheets at 295 K, with their orbits in a magnetic field, in our DFT code, in which at least one calculation stopped for want of memory: 223 s on 16 vCPUs (Intel Xeon).", "HSE06 Fermi sheets at 295 K, with their orbits in a magnetic field, in our DFT code (9 atoms): 112 s on 16 vCPUs (Intel Xeon).", "r²SCAN with spin–orbit coupling Fermi sheets at 295 K, with their orbits in a magnetic field, in our DFT code, in which at least one calculation stopped for want of memory: 227 s on 16 vCPUs (AMD EPYC).", "r²SCAN with spin–orbit coupling Fermi sheets at 295 K, with their orbits in a magnetic field, in our DFT code (9 atoms): 178 s on 16 vCPUs (Intel Xeon).", "r²SCAN Fermi sheets at 295 K, for the sum over their triangles, in our DFT code (9 atoms): 363 s on 16 vCPUs (AMD EPYC).", "PBEsol Fermi sheets at 295 K, for the sum over their triangles, in our DFT code (9 atoms): 204 s on 16 vCPUs (AMD EPYC).", "LAK Fermi sheets at 295 K, for the sum over their triangles, in our DFT code (9 atoms): 415 s on 16 vCPUs (Intel Xeon).", "HSE06 Fermi sheets at 295 K, for the sum over their triangles, in our DFT code (9 atoms): 871 s on 16 vCPUs (Intel Xeon).", "r²SCAN with spin–orbit coupling Fermi sheets at 295 K, for the sum over their triangles, in our DFT code (9 atoms): 1,325 s on 16 vCPUs (AMD EPYC)."]}